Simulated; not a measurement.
{"formula": "Y8Te4Se3S", "space_group": "R-3m", "property": "Bader charges", "method": {"name": "r²SCAN+rVV10, with Bader's analysis of the density", "program": "our DFT code", "known_error": "In our tests on over 100 crystals, our DFT code's and VASP's mean charges of an element differed by 0.01 e in the median, and by about 0.3 e at most, in perchlorates, where our DFT code's match a calculation with all the electrons."}, "notes": ["Sites are numbered by element in the order of the structure's list, and are given only where an element's atoms differ by 0.05 e or more.", "A Bader charge is not an oxidation state: in a salt it's usually smaller, and in an alloy it also counts how the atoms share the space.", "Our own script averages the atoms' charges, and gives any maximum of the density on a bond between two like atoms of a non-metal or metalloid to those atoms.", "Electrons between the atoms, as in an electride, count as an atom's unless the density has a maximum there.", "The values leave out spin–orbit coupling."], "structure": {"cell": {"a": 8.31, "c": 20.818}, "sites": [["Y", "6c", 0, 0, 0.2384], ["Y", "18h", 0.1593, 0.8407, 0.5698], ["Te", "3a", 0, 0, 0], ["Te", "9e", 0.5, 0, 0], ["Se", "9d", 0.5, 0, 0.5], ["S", "3b", 0, 0, 0.5]], "relaxed_in": "r²SCAN+rVV10", "starting_structure": "a calculated one from the Alexandria database"}, "values": {"mean_charges_e": {"Y": 1.64, "Te": -1.46, "Se": -1.75, "S": -2.02}, "charges_of_unlike_sites_e": {"Te1": -1.42, "Te2": -1.48}, "mean_basin_volumes_Å3": {"Y": 16.6, "Te": 39.8, "Se": 31.5, "S": 28.3}}, "ground_state": {"method": "r²SCAN+rVV10", "program": "our DFT code", "energy_above_hull_meV_per_atom": 39, "magnetic_order": "none"}, "run_times": {"this_property": ["Our DFT code, r²SCAN+rVV10 single point with Bader charges (16 atoms, 8×8×8 k-mesh): 18 s on 16 vCPUs (AMD EPYC)."]}}